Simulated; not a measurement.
{"formula": "BaSrTi2O6", "space_group": "I4mm", "property": "surface energy and band edges", "of": {"face": "(1 1 0)", "terminations": ["BaSrO2, with Ti2O4 at 1.97 Å beneath it as cut", "Ti2O4, with BaSrO2 at 1.97 Å beneath it as cut"]}, "method": {"name": "r²SCAN on a slab, with HSE06 for the band edges that are marked so", "program": "dft", "known_error": "In our tests on ten faces, ionisation energies were on average 0.4 eV off in HSE06 and 0.8 in r²SCAN, and up to 1.1 and 1.7 too low (MgO), and seven faces' affinities 0.3 and 0.4 eV off on average, and up to 0.9 and 1.2; the surface energy is untested."}, "notes": ["The band edges are the crystal's own, and leave out the face's states in the gap, which either side may hold.", "The cut breaks 12.7 Ba–O (2.77 to 2.86 Å), 12.7 Sr–O (2.72 to 2.90 Å) and 6.3 Ti–O (1.98 Å) bonds per nm², for the two new faces together.", "The slab's two sides differ, so its energy and stress are their means, and any pair of numbers is in the order of the terminations.", "The slab is bare and stoichiometric. A learned potential (PET-OMat) chose its cut and starting positions, from which r²SCAN relaxed it, with its middle held. A reconstruction may have been missed.", "The remaining notes are on the crystal's structure and ground state.", "The gap in r²SCAN is typically 20 to 30% too narrow, by our tests."], "caution": "Some of these results are doubtful; see the notes after them.", "structure": {"cell": {"a": 5.574, "c": 8.021}, "sites": [["Ba", "2a", 0, 0, 0], ["Sr", "2a", 0, 0, 0.4944], ["Ti", "4b", 0, 0.5, 0.2428], ["O", "4b", 0, 0.5, 0.0125], ["O", "8c", 0.2489, 0.2489, 0.2593]], "relaxed_in": "r²SCAN", "starting_structure": "an ordered model of a disordered alloy, made by putting other elements into a structure from the Materials Project or the Crystallography Open Database and relaxing it with the learned potential PET-OMat", "slab": {"atoms": 50, "thickness_A": 19.7, "surface_cell": {"a": 5.62, "b": 5.62, "gamma": 91.0}}}, "values": {"mean_surface_energy_J_per_m2": 1.16, "ionisation_energy_eV": [3.31, 6.62], "electron_affinity_eV": [1.05, 4.36], "ionisation_energy_hse06_eV": [3.98, 7.25], "electron_affinity_hse06_eV": [0.64, 3.91], "filled_surface_states_above_valence_top_eV": 0.87, "mean_tensile_surface_stress_averaged_over_directions_N_per_m": 1.9, "outer_atoms_move_out_from_slab_middle_A": [{"O": -0.02, "Sr": -0.29, "Ba": -0.01}, {"O": -0.01, "Ti": -0.11}]}, "ground_state": {"method": "r²SCAN", "program": "dft", "energy_above_hull_meV_per_atom": 10, "magnetic_order": "none"}, "notes_on_the_results": {"notes": ["The surface stress isn't converged with thickness: a thinner slab gives 2.2 N/m."]}, "run_times": {"this_property": ["The learned potential PET-OMat, first guess at the structure, which DFT may not use (10 atoms): 9 s on 4 vCPUs (Intel Xeon).", "The learned potential PET-OMat, screening and relaxations of candidate slabs, 4 runs (at most 128 atoms): from 44 s (1 face) to 7.4 min (12 faces) on 16 vCPUs (AMD EPYC), summing to 11 min.", "r²SCAN single point, 10 runs: from 20 s (50 atoms, 16 k-points, cell with vacuum) to 3.0 min (60 atoms, 70 k-points, cell with vacuum) on 16 vCPUs (AMD EPYC), summing to 10 min.", "r²SCAN single point, 7 runs: from 9 s (10 atoms, 112 k-points) to 39 s (40 atoms, 6 k-points, cell with vacuum) on 4 vCPUs (AMD EPYC), summing to 2.4 min.", "r²SCAN relaxation in a fixed cell, 4 runs (cell with vacuum): from 11 s (30 atoms, 9 k-points, 6 steps) to 32 s (60 atoms, 6 k-points, 8 steps) on 16 vCPUs (AMD EPYC), summing to 1.7 min.", "r²SCAN single point with band energies, 2 runs (cell with vacuum): 54 s (60 atoms, 12 k-points, bands at 22 k-points) and 55 s (50 atoms, 16 k-points, bands at 24 k-points) on 16 vCPUs (AMD EPYC).", "r²SCAN single point with band energies (10 atoms, 75 k-points, bands at 1 k-point): 5 s on 4 vCPUs (AMD EPYC).", "HSE06 single point with band energies (10 atoms, 75 k-points, bands at 2 k-points): 18 s on 16 vCPUs (AMD EPYC).", "HSE06 single point, 2 runs (cell with vacuum): 3.4 min (30 atoms, 9 k-points) and 9.2 min (40 atoms, 6 k-points) on 16 vCPUs (AMD EPYC).", "Together these used 10 vCPU-hours.", "These runs were for 4 cuts of its faces together."]}}